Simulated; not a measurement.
{"material": "amorphous SiO₂/largely crystalline HfO₂ with an oxide layer of 50% Ag and 50% Lu, at 10.9×10¹⁴ cations/cm²", "family": "thinner and thicker dipole layers between amorphous silica and largely crystalline hafnia", "design": {"dopant": "Lu", "codopant": "Ag", "share": 50, "cations": 12}, "added_cations_1e14_per_cm2": {"Ag": 5.44, "Lu": 5.44}, "method": "Learned potentials made this structure. NEP89 quenched the two films, and PET-MAD relaxed them, and then, with every mass set to 25 u, melted the middle of the stack at 5000 K, held it at 3200 K for 4.5 ps, cooled it to 1400 K in 9 ps and then to 100 K, and relaxed it. r²SCAN at 500 eV (PAW, Γ point, dipole correction) then relaxed it for up to 12 steps, towards 0.12 eV/Å. Atoms tagged 0 stayed where the potentials put them, and those tagged 2 moved as one body. The undoped stacks' and crystalline oxides' values were calculated beforehand in the DFT code, with the same PAW files. A threshold shift is the vacuum step of a blank, which is the same stack with a layer of HfO₂, less this stack's. The blank's layer has as many cations as this one. What HSE06 adds to the blank is taken from a blank with eight. No cell was tested for whether bonds still join the silica to the hafnia.", "check_against_measurements": "At this dose the method failed its check. With La, Al and Y, mean shifts from the blank were 0.37 V off, where predicting no shift gives 0.29, though the three came out in the measured order. From the stack with no layer, which wasn't the check's zero, they were 0.20 V off. The measured values were interpolated or scaled from other doses, and the other elements and quantities are unchecked at this one. No measured shift was compared for Ag. No measured shift was compared for Lu.", "limits": "There is no silicon channel, gate metal or fixed charge, and the layer was put at the interface by hand. The potentials have no explicit long-range electrostatics. PET-MAD's energies favour large dipoles more than r²SCAN's do, so it probably exaggerates differences between layers. The slab's free faces can set its gap. The melt's height is fixed by an assumed volume for each oxide, which the added thickness mostly repeats.", "note": "This is one small glass. Its step scatters from glass to glass by 0.6 to 1.2 V, depending on the layer, so only the mean of many is a prediction. A state's shares are as the DFT code divides it among the atoms, and another division would give other shares.", "zero_of_the_shifts": "The blank only adds HfO₂ to HfO₂, which should shift nothing, yet its vacuum step lies 0.41 ± 0.05 V from that of the stack with no layer, for an unknown cause. So the zero of these shifts is unsure by about that much, and those from the blank were mostly more negative than the measured ones.", "threshold_shift_of_all_cells_V": {"mean": -1.001, "standard_error": 0.092, "cells": 122, "mean_from_the_stack_with_no_layer": -0.573}, "r2SCAN": {"vacuum_step_hafnia_less_silica_eV": -1.132, "slab_gap_eV": 2.103, "highest_filled_state_shares": {"Si": 0.0, "O": 0.53, "Hf": 0.02, "Ag": 0.43, "Lu": 0.02}, "lowest_empty_state_shares": {"Si": 0.02, "O": 0.38, "Hf": 0.02, "Ag": 0.54, "Lu": 0.04}, "threshold_shift_V": -0.69, "largest_force_left_eV_per_angstrom": 0.246, "dopants": {"Ag": {"effective_coordination_number": 3.29, "oxygen_bond_angstrom": 2.369, "share_of_its_oxygens_on_Si": 0.47, "share_of_its_oxygens_on_Hf": 0.63}, "Lu": {"effective_coordination_number": 5.09, "oxygen_bond_angstrom": 2.195, "share_of_its_oxygens_on_Si": 0.37, "share_of_its_oxygens_on_Hf": 0.8}}, "Si_O_Si_bridges": 40, "oxygens_on_one_Si": 16, "O_O_bonds": 0}, "structure_from_the_learned_potentials": {"cell_angstrom": [10.5, 10.5, 30.0], "elements": "Si Si Si O O O O O Si O O O O O O O O O Si O Si O O O Si O O O O O Si O Si O O Si Si O Si Si Si O O O Si O O O Si O O Si O Si Si O O O O O O O O Si O O O Si Si O Si Si Hf O O Hf Hf O Hf O O O O O O Hf O Hf O Hf Hf O O Hf Hf O O O O Hf O O Hf O O O O Hf Hf Hf O Hf O O O O O Hf O O O O O Hf O Hf Hf O Hf O O O Hf O Hf O O O O O Hf O O O Ag Lu O O O Ag O O O O Ag O O O Lu Ag Lu Lu O Ag Lu O Lu Ag", "tags": "101000110010010110110100101010110101100011110110011011010001100101011000122122212221121222221212122211121121112211112121112121221111222221211121111111111111111111111111", "positions_angstrom": [[4.618, 8.375, 11.479], [5.356, 6.507, 6.08], [5.424, 1.742, 9.454], [4.18, 5.397, 5.919], [1.628, 4.806, 5.848], [1.114, 8.47, 8.014], [4.646, 2.772, 10.39], [6.388, 4.423, 11.487], [8.049, 5.33, 6.292], [6.78, 2.412, 8.745], [10.382, 10.451, 14.77], [6.089, 2.103, 6.228], [2.906, 4.525, 8.144], [4.65, 1.441, 15.366], [0.042, 10.028, 6.216], [0.538, 4.76, 12.259], [4.122, 7.163, 12.363], [6.75, 5.894, 5.487], [2.929, 5.59, 9.368], [5.862, 9.147, 12.184], [1.043, 8.726, 6.422], [5.378, 7.945, 10.056], [2.514, 9.02, 5.863], [9.442, 9.755, 8.548], [0.503, 1.715, 9.8], [4.476, 9.098, 7.766], [3.331, 9.367, 11.188], [7.927, 3.803, 6.801], [1.134, 10.372, 12.586], [8.487, 1.21, 6.997], [0.457, 4.66, 10.651], [1.825, 0.839, 10.238], [0.017, 8.71, 9.172], [6.57, 0.971, 20.549], [3.513, 2.834, 6.207], [1.292, 9.913, 14.178], [6.502, 2.362, 19.611], [0.571, 7.324, 5.762], [4.574, 1.642, 6.58], [4.758, 7.742, 8.6], [4.128, 0.232, 14.428], [9.784, 1.448, 10.834], [5.843, 0.554, 10.458], [4.647, 0.727, 12.945], [0.358, 5.767, 6.201], [0.929, 3.275, 9.989], [0.778, 8.97, 10.536], [5.62, 6.753, 7.663], [9.351, 6.058, 8.727], [1.516, 5.762, 10.124], [9.43, 4.994, 9.991], [4.083, 9.208, 6.186], [4.09, 5.207, 10.416], [0.314, 4.19, 13.787], [9.804, 0.37, 7.42], [9.543, 7.453, 9.471], [4.896, 7.964, 5.461], [0.142, 5.61, 7.822], [4.504, 1.344, 8.184], [7.315, 0.887, 12.666], [4.11, 3.884, 12.796], [0.369, 1.413, 8.124], [4.37, 0.25, 5.762], [4.778, 4.06, 11.365], [9.456, 5.36, 5.465], [1.567, 3.489, 14.564], [3.315, 7.041, 8.767], [1.842, 10.014, 11.159], [5.978, 0.265, 12.078], [8.207, 6.273, 7.613], [3.06, 4.377, 6.52], [7.349, 2.369, 7.209], [6.332, 8.474, 15.836], [10.012, 5.253, 24.483], [6.516, 8.06, 24.538], [6.517, 7.342, 18.928], [1.266, 9.211, 24.107], [10.014, 0.002, 24.484], [8.263, 3.96, 24.112], [5.397, 8.595, 19.943], [1.264, 7.741, 22.717], [1.262, 5.216, 22.525], [3.013, 5.253, 24.478], [3.159, 5.532, 15.561], [8.206, 5.952, 18.707], [3.014, 1.377, 23.008], [5.22, 5.597, 18.696], [8.266, 9.21, 24.111], [6.511, 2.81, 24.539], [6.513, 1.374, 23.014], [1.263, 3.961, 24.106], [8.262, 2.489, 22.725], [2.892, 3.443, 17.172], [3.015, 6.627, 23.008], [8.473, 5.088, 20.429], [4.772, 10.466, 22.526], [8.346, 1.47, 15.446], [3.015, 8.063, 24.534], [4.769, 5.217, 22.527], [4.764, 3.96, 24.109], [10.045, 6.476, 20.827], [3.041, 6.385, 20.882], [3.135, 2.342, 18.916], [8.265, 7.74, 22.722], [8.774, 0.469, 18.419], [5.107, 3.115, 19.965], [8.263, 5.213, 22.528], [1.269, 0.06, 20.397], [8.885, 10.003, 16.387], [6.517, 1.812, 16.167], [4.766, 7.741, 22.72], [10.012, 1.374, 23.011], [7.998, 8.392, 19.911], [10.281, 4.034, 20.146], [6.608, 10.355, 16.488], [6.512, 6.056, 20.846], [8.263, 10.464, 22.529], [8.535, 10.219, 20.276], [6.513, 5.251, 24.485], [9.962, 1.172, 20.884], [2.762, 4.027, 20.009], [1.156, 5.982, 18.284], [1.262, 10.466, 22.524], [1.261, 5.389, 20.294], [10.017, 8.062, 24.534], [4.492, 10.25, 20.294], [4.768, 9.211, 24.109], [1.262, 2.49, 22.717], [1.322, 4.674, 16.618], [5.14, 7.636, 17.296], [4.391, 0.844, 18.652], [10.353, 9.236, 20.016], [6.515, 6.624, 23.012], [4.764, 2.491, 22.719], [10.013, 6.625, 23.01], [6.514, 0.001, 24.487], [3.015, 0.003, 24.477], [7.826, 3.209, 20.03], [3.012, 2.813, 24.532], [0.089, 5.388, 14.914], [4.576, 5.059, 20.454], [3.019, 1.256, 20.911], [10.014, 2.812, 24.536], [1.32, 1.458, 18.883], [6.471, 5.567, 13.342], [9.292, 1.161, 13.28], [7.708, 8.149, 17.369], [1.708, 8.383, 14.325], [6.692, 2.319, 18.023], [8.502, 3.971, 15.701], [5.811, 3.752, 15.65], [10.305, 8.862, 17.062], [9.554, 3.202, 13.617], [4.579, 9.226, 14.804], [6.702, 5.768, 9.767], [8.104, 8.833, 14.878], [2.529, 0.394, 14.619], [5.699, 6.71, 14.939], [3.521, 7.301, 14.326], [8.071, 2.92, 11.015], [9.693, 7.657, 18.634], [3.689, 3.338, 14.754], [10.324, 3.572, 17.173], [3.112, 7.639, 18.521], [9.822, 2.384, 18.863], [2.742, 9.308, 19.977], [5.016, 5.495, 16.605], [9.476, 7.206, 14.895]]}, "structure_after_r2SCAN": {"cell_angstrom": [10.5, 10.5, 30.0], "elements": "Si Si Si O O O O O Si O O O O O O O O O Si O Si O O O Si O O O O O Si O Si O O Si Si O Si Si Si O O O Si O O O Si O O Si O Si Si O O O O O O O O Si O O O Si Si O Si Si Hf O O Hf Hf O Hf O O O O O O Hf O Hf O Hf Hf O O Hf Hf O O O O Hf O O Hf O O O O Hf Hf Hf O Hf O O O O O Hf O O O O O Hf O Hf Hf O Hf O O O Hf O Hf O O O O O Hf O O O Ag Lu O O O Ag O O O O Ag O O O Lu Ag Lu Lu O Ag Lu O Lu Ag", "tags": "101000110010010110110100101010110101100011110110011011010001100101011000122122212221121222221212122211121121112211112121112121221111222221211121111111111111111111111111", "positions_angstrom": [[4.664, 8.418, 11.352], [5.356, 6.507, 6.08], [5.434, 1.757, 9.447], [4.18, 5.397, 5.919], [1.628, 4.806, 5.848], [1.114, 8.47, 8.014], [4.788, 2.804, 10.445], [6.563, 4.553, 11.422], [8.049, 5.33, 6.292], [6.78, 2.412, 8.745], [10.486, 10.326, 14.537], [6.089, 2.103, 6.228], [2.906, 4.525, 8.144], [4.804, 1.296, 15.306], [0.042, 10.028, 6.216], [0.573, 4.727, 12.196], [4.115, 7.181, 12.141], [6.75, 5.894, 5.487], [2.988, 5.584, 9.364], [5.906, 9.149, 12.127], [1.043, 8.726, 6.422], [5.499, 7.984, 9.989], [2.514, 9.02, 5.863], [9.442, 9.755, 8.548], [0.546, 1.739, 9.762], [4.476, 9.098, 7.766], [3.43, 9.418, 10.955], [7.927, 3.803, 6.801], [1.418, 10.467, 12.5], [8.487, 1.21, 6.997], [0.5, 4.667, 10.596], [1.893, 0.878, 10.118], [0.017, 8.71, 9.172], [7.034, 0.81, 20.218], [3.513, 2.834, 6.207], [1.435, 9.835, 14.029], [6.956, 2.204, 19.297], [0.571, 7.324, 5.762], [4.574, 1.642, 6.58], [4.758, 7.742, 8.6], [4.211, 0.106, 14.404], [9.854, 1.476, 10.835], [5.848, 0.53, 10.41], [4.635, 0.681, 12.901], [0.358, 5.767, 6.201], [0.963, 3.296, 9.914], [0.788, 9.031, 10.521], [5.62, 6.753, 7.663], [9.351, 6.058, 8.727], [1.576, 5.766, 10.121], [9.462, 5.007, 9.993], [4.083, 9.208, 6.186], [4.208, 5.227, 10.327], [0.375, 4.139, 13.706], [9.804, 0.37, 7.42], [9.539, 7.454, 9.502], [4.896, 7.964, 5.461], [0.142, 5.61, 7.822], [4.504, 1.344, 8.184], [7.318, 0.902, 12.629], [4.296, 4.026, 12.738], [0.369, 1.413, 8.124], [4.37, 0.25, 5.762], [4.974, 4.184, 11.307], [9.456, 5.36, 5.465], [1.65, 3.352, 14.349], [3.315, 7.041, 8.767], [1.944, 10.057, 11.031], [5.989, 0.28, 12.025], [8.207, 6.273, 7.613], [3.06, 4.377, 6.52], [7.349, 2.369, 7.209], [6.511, 8.312, 15.499], [10.483, 5.059, 24.118], [6.987, 7.866, 24.173], [6.935, 7.164, 18.556], [1.737, 9.017, 23.742], [10.485, -0.191, 24.119], [8.734, 3.766, 23.747], [5.95, 8.495, 19.606], [1.735, 7.547, 22.352], [1.734, 5.022, 22.16], [3.484, 5.059, 24.113], [3.32, 5.368, 15.32], [8.686, 5.735, 18.288], [3.485, 1.183, 22.643], [5.724, 5.37, 18.34], [8.737, 9.016, 23.746], [6.982, 2.616, 24.174], [6.984, 1.18, 22.649], [1.734, 3.767, 23.742], [8.733, 2.295, 22.36], [3.192, 3.298, 16.871], [3.486, 6.433, 22.644], [8.928, 4.919, 20.062], [5.243, 10.272, 22.161], [8.582, 1.338, 15.25], [3.486, 7.869, 24.169], [5.24, 5.023, 22.162], [5.235, 3.767, 23.744], [10.5, 6.286, 20.484], [3.507, 6.202, 20.514], [3.54, 2.154, 18.564], [8.736, 7.546, 22.358], [9.118, 0.265, 18.113], [5.561, 2.938, 19.666], [8.734, 5.02, 22.163], [1.736, -0.143, 20.042], [9.076, 9.808, 16.107], [6.763, 1.665, 15.906], [5.238, 7.547, 22.355], [10.483, 1.181, 22.646], [8.501, 8.146, 19.511], [10.736, 3.837, 19.813], [6.835, 10.193, 16.159], [6.988, 5.88, 20.484], [8.734, 10.27, 22.164], [8.979, 9.97, 19.945], [6.984, 5.057, 24.121], [10.423, 0.954, 20.529], [3.214, 3.852, 19.642], [1.506, 5.865, 18.001], [1.733, 10.272, 22.16], [1.713, 5.178, 19.992], [10.488, 7.868, 24.17], [4.976, 10.102, 19.937], [5.239, 9.017, 23.744], [1.733, 2.296, 22.352], [1.598, 4.547, 16.379], [5.435, 7.457, 17.038], [4.865, 0.717, 18.301], [10.825, 9.04, 19.639], [6.986, 6.43, 22.647], [5.236, 2.297, 22.354], [10.484, 6.432, 22.645], [6.986, -0.193, 24.122], [3.486, -0.191, 24.112], [8.284, 3.039, 19.729], [3.483, 2.619, 24.168], [0.32, 5.362, 14.816], [5.042, 4.874, 20.091], [3.466, 1.091, 20.545], [10.485, 2.618, 24.171], [1.756, 1.242, 18.517], [7.236, 5.046, 13.642], [9.354, 1.203, 13.191], [7.964, 7.98, 16.97], [1.843, 8.297, 14.044], [7.163, 2.215, 17.711], [8.626, 4.312, 16.134], [6.026, 3.589, 15.365], [10.558, 8.67, 16.683], [9.514, 3.29, 13.602], [4.673, 9.084, 14.662], [7.24, 6.597, 10.976], [8.262, 8.667, 14.504], [2.628, 0.262, 14.686], [5.817, 6.574, 14.591], [3.63, 7.16, 14.115], [8.11, 2.964, 10.919], [10.197, 7.433, 18.287], [3.796, 3.136, 14.522], [10.62, 3.415, 16.926], [3.406, 7.472, 18.135], [10.242, 2.147, 18.559], [3.24, 9.137, 19.632], [5.232, 5.346, 16.277], [9.529, 7.006, 14.608]]}, "run_times": ["melt and quench of 2 cells with the learned potential PET-MAD, 64 runs (168 atoms): 2,308 to 5,326 s each on 4 vCPUs (AMD EPYC, Intel Xeon).", "r²SCAN relaxation, 125 runs (168 atoms): 147 to 1,434 s each on 16 vCPUs (AMD EPYC, Intel Xeon).", "HSE06 single point, 4 runs (168 atoms): 546 to 1,213 s each on 16 vCPUs (AMD EPYC, Intel Xeon)."]}